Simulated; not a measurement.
{"formula": "Nb2AlC", "space_group": "P6_3/mmc", "property": "shifts of the vibrations at Γ with pressure", "method": {"name": "harmonic modes at Γ, from force constants by perturbation theory in r²SCAN, in cells with 2% less and more volume, with the shape and atoms relaxed", "program": "The DFT code, with our own scripts for the modes and their slopes", "known_error": "In our only test on a metal, Sb, the slope was nearly twice the measured one, while in 14 insulators without moments, half of 62 measured slopes, all under 10 cm⁻¹ per GPa, were met within 0.4."}, "notes": ["A Grüneisen parameter is −d ln ν/d ln V, and a slope is that times the frequency over the bulk modulus, both at zero pressure and 0 K.", "In our tests, two codes' Grüneisen parameters differed by up to 0.15 for lines above 170 cm⁻¹, and mostly by up to 0.4 for those from 90 to 150, and none under 90 was compared. For a line near 90 cm⁻¹ that pressure softens fast, they were −5.9 and −4.4.", "The k-points can move a metal's low modes far: in our tests a denser mesh raised one by half in one metal, and made a large imaginary one real in another."], "caution": "Some of these results are doubtful; see the notes after them.", "values": {"highest_mode_slope_cm-1_per_GPa": 3.3, "highest_mode_gruneisen_parameter": 0.96, "least_gruneisen_parameter_of_modes_from_50_cm-1": 0.96, "modes": [{"frequency_cm-1": 85, "symmetry": "E2u", "allowed_in": "neither Raman nor infrared", "gruneisen_parameter": 1.8, "slope_cm-1_per_GPa": 0.8, "kinetic_energy_and_motion": "Nb 94%"}, {"frequency_cm-1": 125, "symmetry": "B2u", "allowed_in": "neither Raman nor infrared", "gruneisen_parameter": 2.0, "slope_cm-1_per_GPa": 1.4, "kinetic_energy_and_motion": "Nb 94%"}, {"frequency_cm-1": 144, "symmetry": "E2g", "allowed_in": "Raman", "gruneisen_parameter": 1.0, "slope_cm-1_per_GPa": 0.8, "kinetic_energy_and_motion": "Nb 56%, Al 44%"}, {"frequency_cm-1": 175, "symmetry": "E1g", "allowed_in": "Raman", "gruneisen_parameter": 1.34, "slope_cm-1_per_GPa": 1.3, "kinetic_energy_and_motion": "Nb 100%"}, {"frequency_cm-1": 186, "symmetry": "E1u", "allowed_in": "infrared", "gruneisen_parameter": 2.04, "slope_cm-1_per_GPa": 2.1, "kinetic_energy_and_motion": "Al 88%"}, {"frequency_cm-1": 196, "symmetry": "E2g", "allowed_in": "Raman", "gruneisen_parameter": 1.94, "slope_cm-1_per_GPa": 2.1, "kinetic_energy_and_motion": "Al 56%, Nb 44%"}, {"frequency_cm-1": 219, "symmetry": "B1g", "allowed_in": "neither Raman nor infrared", "gruneisen_parameter": 1.09, "slope_cm-1_per_GPa": 1.3, "kinetic_energy_and_motion": "Nb 81%, Al 19%"}, {"frequency_cm-1": 258, "symmetry": "A1g", "allowed_in": "Raman", "gruneisen_parameter": 1.99, "slope_cm-1_per_GPa": 2.8, "kinetic_energy_and_motion": "Nb 100%"}, {"frequency_cm-1": 338, "symmetry": "B1g", "allowed_in": "neither Raman nor infrared", "gruneisen_parameter": 2.03, "slope_cm-1_per_GPa": 3.7, "kinetic_energy_and_motion": "Al 81%, Nb 19%"}, {"frequency_cm-1": 352, "symmetry": "A2u", "allowed_in": "infrared", "gruneisen_parameter": 2.28, "slope_cm-1_per_GPa": 4.4, "kinetic_energy_and_motion": "Al 88%"}, {"frequency_cm-1": 609, "symmetry": "A2u", "allowed_in": "infrared", "gruneisen_parameter": 1.18, "slope_cm-1_per_GPa": 3.9, "kinetic_energy_and_motion": "C 94%; stretches Nb–C"}, {"frequency_cm-1": 611, "symmetry": "B2u", "allowed_in": "neither Raman nor infrared", "gruneisen_parameter": 1.17, "slope_cm-1_per_GPa": 3.9, "kinetic_energy_and_motion": "C 94%; stretches Nb–C"}, {"frequency_cm-1": 633, "symmetry": "E1u", "allowed_in": "infrared", "gruneisen_parameter": 0.99, "slope_cm-1_per_GPa": 3.4, "kinetic_energy_and_motion": "C 94%; stretches Nb–C"}, {"frequency_cm-1": 633, "symmetry": "E2u", "allowed_in": "neither Raman nor infrared", "gruneisen_parameter": 0.96, "slope_cm-1_per_GPa": 3.3, "kinetic_energy_and_motion": "C 94%; stretches Nb–C"}], "bulk_modulus_GPa": 183, "percent_change_of_axes_for_1_percent_of_volume": {"a": 0.33, "c": 0.33}}, "measured": ["Measured: bulk modulus 165 GPa (sound velocities).", "Measured: bulk modulus 165 GPa (polycrystal, ultrasonic speeds of sound)."], "structure": {"cell": {"a": 3.104, "c": 13.954}, "sites": [["Nb", "4f", "1/3", "2/3", 0.5894], ["Al", "2c", "1/3", "2/3", 0.25], ["C", "2a", 0, 0, 0]], "relaxed_in": "r²SCAN", "starting_structure": "a calculated one from the Materials Project"}, "ground_state": {"method": "r²SCAN", "program": "dft", "energy_above_hull_meV_per_atom": 1, "magnetic_order": "none"}, "notes_on_the_results": {"notes": ["If it's really a metal, free electrons largely hide the infrared lines.", "A separate calculation of its harmonic spectrum, by frozen waves, found no imaginary mode at its own wavevectors."]}, "run_times": {"this_property": ["r²SCAN relaxation in a fixed cell, 7 runs (8 atoms, 1,024 k-points): from 4 s (1 step) to 8 s (3 steps) on 16 vCPUs, summing to 47 s.", "r²SCAN DFPT Γ-point phonons with their ground state, 3 runs (8 atoms, 1,024 k-points): 2.0 to 2.3 min each on 16 vCPUs (AMD EPYC), summing to 6.6 min.", "Together these used 2.0 vCPU-hours."]}}